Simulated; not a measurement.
{"formula": "RbSn2Br5", "space_group": "I4/mcm", "property": "Seebeck coefficient against doping and temperature", "of": {"carriers": "holes"}, "method": {"name": "Boltzmann equation at a constant relaxation time, on HSE06's bands with spin–orbit coupling, as our own script fitted them to its levels and r²SCAN's", "program": "The DFT code and BoltzTraP2 26.3.1", "known_error": "In our only tests with gaps over 1 eV in r²SCAN, on three oxides and TiCoSb, whose gaps reach 2.2 eV, it fell short of all 14 measured coefficients, typically by a third."}, "notes": ["BoltzTraP2 interpolated the bands from 143 k-points that symmetry leaves distinct, and misses further points near the edges by about 1 meV.", "Each mass is that of one parabolic band with as many holes and the same conductivity or Seebeck coefficient.", "The values without an axis are for grains of all orientations side by side.", "While one sign of carrier conducts, the coefficient depends on how the relaxation time changes with energy, and not on its length. The second set of values has scattering in proportion to the density of states, which in doped crystals missed measurements by more, nearly always falling short, and sometimes had the wrong sign.", "The highest power factor is sought among the dopings of 10¹⁷ to 10²¹ per cm³ that give the coefficient the carriers' own sign, and leave the Fermi level within 0.5 eV of the gap.", "Doping only moves the Fermi level in the static crystal's bands, which is crude at 10²¹ per cm³. Phonon drag and polarons are left out, and whether the crystal can be so doped or so heated isn't calculated.", "The remaining notes are on the crystal's structure and ground state.", "The gap of a halide in r²SCAN+rVV10 is typically 25 to 35% too narrow, by our tests."], "values": {"net_doping_per_cm3": [1e+18, 1e+19, 1e+20, 1e+21], "seebeck_coefficient_microvolt_per_K": {"300 K": [668, 470, 275, 102], "600 K": [744, 545, 348, 155], "900 K": [773, 575, 377, 178]}, "seebeck_coefficient_with_scattering_by_density_of_states_microvolt_per_K": {"300 K": [605, 407, 216, 70], "600 K": [710, 512, 317, 141], "900 K": [763, 565, 368, 180]}, "seebeck_coefficient_by_axis_microvolt_per_K": {"a": {"300 K": [669, 471, 276, 109], "600 K": [751, 553, 356, 165], "900 K": [782, 583, 385, 186]}, "c": {"300 K": [667, 469, 273, 88], "600 K": [728, 529, 331, 133], "900 K": [754, 556, 357, 156]}}, "conductivity_over_relaxation_time_1e18_per_ohm_m_s": {"300 K": [0.014, 0.14, 1.3, 10], "600 K": [0.01, 0.1, 0.98, 8.6], "900 K": [0.0081, 0.081, 0.81, 7.3]}, "conductivity_over_relaxation_time_by_axis_1e18_per_ohm_m_s": {"a": {"300 K": [0.013, 0.13, 1.3, 10], "600 K": [0.01, 0.1, 1.0, 9.0], "900 K": [0.0086, 0.086, 0.85, 7.9]}, "c": {"300 K": [0.014, 0.14, 1.4, 11], "600 K": [0.0097, 0.097, 0.95, 7.9], "900 K": [0.0073, 0.073, 0.72, 6.2]}}, "fermi_level_below_the_valence_band_top_eV": {"300 K": [-0.14, -0.08, -0.02, 0.07], "600 K": [-0.34, -0.22, -0.1, 0.04], "900 K": [-0.56, -0.38, -0.2, 0.0]}, "conductivity_mass_in_electron_masses": {"300 K": [2.1, 2.1, 2.1, 2.7], "600 K": [2.8, 2.8, 2.9, 3.3], "900 K": [3.5, 3.5, 3.5, 3.8]}, "seebeck_mass_in_electron_masses": {"300 K": [3.9, 3.9, 3.9, 3.7], "600 K": [3.5, 3.5, 3.5, 3.2], "900 K": [2.9, 2.9, 2.9, 2.6]}, "highest_power_factor_over_relaxation_time_1e10_W_per_m_K2_s": {"300 K": 13, "600 K": 21, "900 K": 23}, "doping_at_that_power_factor_per_cm3": {"300 K": 4e+20, "600 K": 7e+20, "900 K": 9e+20}, "seebeck_coefficient_at_that_power_factor_microvolt_per_K": {"300 K": 169, "600 K": 180, "900 K": 191}, "gap_of_these_bands_eV": 2.95}, "structure": {"cell": {"a": 8.355, "c": 14.604}, "sites": [["Rb", "4a", 0, 0, 0.25], ["Sn", "8h", 0.1777, 0.6777, 0], ["Br", "4c", 0, 0, 0], ["Br", "16l", 0.1605, 0.6605, 0.364]], "relaxed_in": "r²SCAN+rVV10", "starting_structure": "a calculated one from the Materials Project"}, "ground_state": {"method": "r²SCAN+rVV10", "program": "dft", "energy_above_hull_meV_per_atom": 0, "magnetic_order": "none"}, "notes_on_the_results": {"notes": ["The bands are r²SCAN's, corrected by a fit to HSE06's own levels at 34 k-points. Near the edges the fit misses a point that is left out of it by about 1 meV, on average.", "The bands have a gap of 2.95 eV, against a gap of 2.50 eV in r²SCAN with spin–orbit coupling.", "Within 0.3 eV of their top, the valence bands have maxima at a point near k = (0.28, 0.28, 1) (4 valleys). Here k is in the reciprocal axes of the conventional cell. Valleys with a barrier of under 15 meV between them count as one."]}, "run_times": {"this_property": ["r²SCAN single point, 2 runs (16 atoms): 10 s (16 k-points) and 15 s (75 k-points) on 4 vCPUs (AMD EPYC).", "r²SCAN single point with band energies (16 atoms, 16 k-points, bands at 38 k-points): 8 s on 16 vCPUs (AMD EPYC).", "r²SCAN single point with band energies, 4 runs (16 atoms, 16 k-points): from 12 s to 17 s (both of those: bands at 15 k-points) on 4 vCPUs (AMD EPYC), summing to 58 s.", "r²SCAN+SOC single point with band energies, 5 runs (16 atoms, 16 k-points): from 10 s (bands at 12 k-points) to 97 s (bands at 85 k-points) on 16 vCPUs, summing to 3.6 min.", "Gaussian-process model of a hybrid's correction to the bands, 3 runs: 1 s each on 4 vCPUs (AMD EPYC), summing to 3 s.", "HSE06+SOC single point with band energies, 2 runs (16 atoms, 2×2×2 k-mesh, light settings): 2.1 min (bands at 12 k-points) and 3.1 min (bands at 18 k-points) on 32 vCPUs (Intel Xeon).", "BoltzTraP2, band interpolation and Boltzmann transport (16 atoms, 10 bands, 143 irreducible k-points): 3 s on 4 vCPUs (AMD EPYC).", "BoltzTraP2, band interpolation and search for valleys (16 atoms, 10 bands, 143 irreducible k-points): 2 s on 4 vCPUs (AMD EPYC).", "Together these used 3.8 vCPU-hours."]}}